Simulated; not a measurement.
{"formula": "Sc12Ni6In", "space_group": "Im-3", "property": "plasma frequency and Fermi velocity", "method": {"name": "r²SCAN", "program": "The DFT code and BoltzTraP2 26.3.1", "known_error": "In our tests on 28 metals, its plasma frequencies missed the measured ones by 13% in the median and were mostly too high, most of all in the magnets Fe and FeSn, at 1.7 and 2.6 times the measured."}, "notes": ["BoltzTraP2 interpolated the bands from 249 irreducible k-points. The sums over the Fermi surface are at 300 K, without spin–orbit coupling. The plasma frequency is Drude's, unscreened. All electrons are taken to have one mean free path λ, which isn't calculated. Correlations that make electrons heavier are left out.", "These are the figures of the magnetic order that is given, and can change much with that order."], "caution": "The crystal's structure or ground state is in some doubt; see the notes after the results.", "structure": {"cell": {"a": 9.019}, "sites": [["Sc", "24g", 0, 0.1896, 0.298], ["Ni", "12e", 0.1286, 0, 0.5], ["In", "2a", 0, 0, 0]], "relaxed_in": "r²SCAN", "starting_structure": "a calculated one from the Alexandria database"}, "values": {"plasma_frequency_eV": 1.65, "rms_fermi_velocity_1e5_m_per_s": 1.55, "resistivity_times_mean_free_path_1e-16_ohm_m2": 31.2, "spin_polarisation_of_current_percent": -4}, "ground_state": {"method": "r²SCAN", "program": "dft", "energy_above_hull_meV_per_atom": 13, "magnetic_order": "ferromagnetic", "kind_of_order_is_decided_in_this_method": false}, "notes_on_the_results": {"notes": ["The mean plasma frequency is 1.15 eV for the majority spin and 1.19 eV for the minority spin, which add in squares. In these sums the two spins have 0.33 and 0.51 states per eV and atom, with root-mean-square velocities of 1.72 and 1.43 × 10⁵ m/s. With one relaxation time, the current's spin polarisation is 4%, in favour of the minority spin.", "The remaining notes are on the crystal's structure and ground state.", "The magnetic order is undecided, since the lowest states are too close to rank with confidence. DFT often gives a metal weak moments that the real one lacks, so this one's may not be real."]}, "run_times": {"this_property": ["r²SCAN single point with band energies, 7 runs (19 atoms, 256 k-points, spin-polarised): from 25 s (bands at 18 k-points) to 2.4 min (bands at 249 k-points) on 16 vCPUs, summing to 11 min.", "BoltzTraP2, band interpolation and Boltzmann transport, 4 runs (19 atoms, 21 bands): from 5 s (18 irreducible k-points) to 9 s (249 irreducible k-points) on 4 vCPUs (AMD EPYC), summing to 25 s.", "Together these used 2.9 vCPU-hours."]}}